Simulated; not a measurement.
{"formula": "Cu2WO4", "space_group": "P-1", "property": "point defect", "of": {"defect": "interstitial Cu"}, "method": {"name": "DD-RSH-CAM supercell at one k-point, with the atoms held where r²SCAN left them after a search in PBEsol, and corrected for its size", "program": "VASP 6.6.1, with our DFT code for the band gap and the permittivities, and pydefect 0.10.1 for the correction", "known_error": "This sort of defect wasn't checked systematically, but donors' levels deeper than 0.1 eV were 0.4 eV from measured ones on average, and anion vacancies' 0.2 eV."}, "notes": ["Charges from +3 to −1 were calculated, in a supercell of 84 atoms whose images lie 10.1 Å apart. There, at one mean-value k-point, away from Γ, VASP relaxed ten defect structures with PBEsol, and then, with r²SCAN, the best at each charge that the defect held. A relaxation stops, often at its first step in the second functional, once it is predicted to gain under 4 meV more in the first or 8 meV in the second, and that gain is counted. One that runs out of steps may have up to 50 meV left. The size correction (after Kumagai and Oba) uses a static permittivity of 10.8 to 12.5 by axis.", "Each charge's spin was chosen in PBEsol, at a k-point that splits degenerate levels, so a higher one may be the true one. Only its likeliest places were calculated, so a lower one may have been missed. Only the nearest neighbours are listed, so longer bonds may be left out.", "The remaining notes are on the crystal's structure and ground state.", "r²SCAN binds monovalent Cu in oxides too weakly against divalent Cu and the metal, by about 0.1 eV for each Cu atom in our test against measurement. So it makes Cu₂O unstable against CuO and Cu, though the real one is stable.", "r²SCAN puts Cu's and Ag's filled d levels too high, so such a compound's gap is typically 0.8 to 1.5 eV too narrow, and can close."], "caution": "Some of these results are doubtful; see the notes after them.", "values": {"host_band_gap_eV": 3.24, "stable_charges": [1, 0], "transition_levels": [{"charges": "+1/0", "above_valence_band_eV": 2.19, "below_conduction_band_eV": 1.05}]}, "structure": {"cell": {"a": 5.861, "b": 7.89, "c": 8.142, "alpha": 110.19, "beta": 95.1, "gamma": 93}, "sites": [["Cu", "1a", 0, 0, 0], ["Cu", "1b", 0, 0, 0.5], ["Cu", "2i", 0.1283, 0.3617, 0.0481], ["Cu", "2i", 0.143, 0.2423, 0.3368], ["Cu", "2i", 0.2193, 0.7041, 0.4013], ["W", "2i", 0.3475, 0.638, 0.7747], ["W", "2i", 0.4913, 0.072, 0.8201], ["O", "2i", 0.1341, 0.6645, 0.6025], ["O", "2i", 0.1389, 0.5415, 0.8754], ["O", "2i", 0.2493, 0.0652, 0.6696], ["O", "2i", 0.2801, 0.8215, 0.2472], ["O", "2i", 0.2921, 0.9226, 0.9488], ["O", "2i", 0.4196, 0.2871, 0.0086], ["O", "2i", 0.4342, 0.1735, 0.2867], ["O", "2i", 0.489, 0.4536, 0.658]], "relaxed_in": "r²SCAN", "starting_structure": "a calculated one from the Materials Project"}, "ground_state": {"method": "r²SCAN", "program": "our DFT code", "energy_above_hull_meV_per_atom": 54, "magnetic_order": "none"}, "notes_on_the_results": {"notes": ["VASP then ran DD-RSH-CAM on three of the defect's structures and on the perfect cell, with the atoms held. Those are the states that were stable in r²SCAN or might become so, and the hybrid hasn't tested any other charge. The valence-band top is the perfect cell's highest level, moved by r²SCAN's step from its k-point to the true top, and the gap of 3.2 eV is DD-RSH-CAM's by our DFT code. These values leave out spin–orbit coupling, which narrows the ground state's gap by 0.05 eV. DD-RSH-CAM's share of exact exchange falls from 100% at short range to 16% at long range, which is the inverse of the crystal's electronic permittivity, and is half way between at 0.4 Å. Where a band edge is made of d levels whose shell isn't full, DD-RSH-CAM's gap can be far too wide: by 1 to 3 eV in the monoxides from MnO to NiO (Liu et al., 2020, J. Phys.: Condens. Matter 32, 015502). In our tests it is 0.7 eV too wide in TiO₂, whose shell is empty, and in LiCoO₂, whose cobalt has no moment, it is 6.5 eV where HSE06 gives 4.2. In our tests DD-RSH-CAM gives Cu₂O its measured gap, but makes those of CuCl, CuBr and CuI 0.5 to 0.8 eV too wide.", "As the Fermi level rises through the gap, the defect's charge goes from +1 to 0. (+1/0) lies 2.19 eV above the valence-band top and 1.05 eV below the conduction-band bottom. No negative state was found to be stable in the gap (though the crossing (0/−1) lies only 0.18 eV inside the conduction band).", "Counting from the valence-band top, the study from r²SCAN's energies, in HSE06's gap of 2.3 eV, has (+1/0) at 1.59 eV. That puts (+1/0) 0.74 eV below HSE06's conduction-band bottom.", "At a charge of +1, it has 3 O at 1.93 to 2.15 Å. At a charge of 0, with one unpaired electron and 74% of the atoms' spin on one W, it has 2 O at 1.82 Å.", "At a charge of 0, DD-RSH-CAM leaves a force of 1.8 eV/Å, net of any in the perfect cell, on an atom, so that state might gain up to some tenths of an eV by relaxing.", "Where Cu has a partly filled d or f shell, its levels are less sure, since its structures and spins are r²SCAN's, and a hybrid too can misplace such a shell. Not every starting structure settled in the search for a distortion that traps an electron at a charge of +1, so a lower state at a charge of 0 may have been missed.", "The remaining notes are on the crystal's structure and ground state.", "Learned potentials relaxed some other structures of this formula and put them higher, and DFT didn't calculate them, so one may still be lower."]}, "run_times": {"this_property": ["Our DFT code, r²SCAN DFPT permittivity and Born charges with their ground state (28 atoms, 72 k-points, further k-points of its own for the field's response): 86 s on 16 vCPUs (AMD EPYC).", "Our DFT code, RPA@r²SCAN dielectric matrix at one q-point with its ground state (28 atoms, 2 k-points, 1,463 empty bands, 150 eV screening cutoff): 52 s on 16 vCPUs (AMD EPYC).", "Our DFT code, DD-RSH-CAM single point (28 atoms, 48 k-points): 5.3 min on 32 vCPUs (AMD EPYC).", "Our DFT code, DD-RSH-CAM's screened stand-in single point with band energies (28 atoms, 48 k-points, bands at 4 k-points): 6.0 min on 32 vCPUs (AMD EPYC).", "Our DFT code, r²SCAN single point (28 atoms, 36 k-points): 11 s on 16 vCPUs (AMD EPYC).", "Our DFT code, HSE06 single point with band energies (28 atoms, 48 k-points, bands at 4 k-points): 4.4 min on 32 vCPUs (AMD EPYC).", "Our DFT code, r²SCAN single point with band energies (28 atoms, 60 k-points, bands at 4 k-points): 11 s on 16 vCPUs (AMD EPYC).", "Our DFT code, r²SCAN DFPT Γ-point phonons, permittivity and Born charges with their ground state (28 atoms, 72 k-points, further k-points of its own for the field's response): 3.0 min on 16 vCPUs (AMD EPYC).", "pydefect, finite-size charge corrections, 16 runs: 2 to 9 s each on 4 vCPUs, summing to 52 s.", "Its runs, timed or not, include those on the perfect crystal, and the semilocal search for the defect's structures."]}}